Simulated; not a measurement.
{"formula": "CaNbN2", "space_group": "R-3m", "property": "Bader charges", "method": {"name": "r²SCAN, with Bader's analysis of the density", "program": "our DFT code", "known_error": "In our tests on over 100 crystals, our DFT code's and VASP's mean charges of an element differed by 0.01 e in the median, and by about 0.3 e at most, in perchlorates, where our DFT code's match a calculation with all the electrons."}, "notes": ["A Bader charge is not an oxidation state: in a salt it's usually smaller, and in an alloy it also counts how the atoms share the space.", "Our own script averages the atoms' charges, and gives any maximum of the density on a bond between two like atoms of a non-metal or metalloid to those atoms.", "Electrons between the atoms, as in an electride, count as an atom's unless the density has a maximum there."], "values": {"mean_charges_e": {"Ca": 1.38, "Nb": 2.15, "N": -1.77}, "mean_basin_volumes_Å3": {"Ca": 11.1, "Nb": 10.9, "N": 13.2}}, "structure": {"cell": {"a": 3.173, "c": 16.65}, "sites": [["Ca", "3a", 0, 0, 0], ["Nb", "3b", 0, 0, 0.5], ["N", "6c", 0, 0, 0.2382]], "relaxed_in": "r²SCAN", "starting_structure": "a calculated one, made by putting other elements into a structure from the Materials Project or the Crystallography Open Database and relaxing it with the learned potential PET-OMat"}, "ground_state": {"method": "r²SCAN", "program": "our DFT code", "energy_above_hull_meV_per_atom": 19, "magnetic_order": "none"}, "run_times": {"this_property": ["Our DFT code, r²SCAN single point with Bader charges (4 atoms, 4,624 k-points): 18 s on 4 vCPUs (AMD EPYC)."]}}